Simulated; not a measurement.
{"formula": "CaMn(CO3)2", "space_group": "R-3", "property": "lattice thermal conductivity", "of": {"temperature_K": 600}, "method": {"name": "the phonons' Boltzmann equation with three-phonon, four-phonon and isotope scattering but none by spins, and wave-like tunnelling between branches, on forces from r²SCAN+U", "program": "The DFT code, phono3py 4.13 and FourPhonon 1.3, with our own scripts for the force constants", "known_error": "In our test of r²SCAN near 300 K on 7 crystals with such strongly damped phonons, it was typically a factor of 1.4 from the measured value, and mostly too low. None of those was a metal or a magnet, or held hydrogen."}, "notes": ["The crystal is taken as perfectly ordered, and any mixing of its elements on one kind of site, as in a solid solution, would usually lower the conductivity, and greatly if their masses differ widely.", "The conductivity is a mean over directions, for the perfect lattice as it is at 0 K, whether or not that survives to this temperature.", "The force constants were fitted to the forces in 70 randomly displaced supercells, with Born charges found by perturbation theory with PBEsol+U, on the crystal as relaxed in that, with a U of 3.9 eV on Mn.", "The strongest bonds set the cubic forces' share, which says little of a loosely held atom.", "The carriers' medians are weighted by the heat that each mode carries, and that of the free path needn't be the product of the other two. These medians follow whichever modes still carry the heat, so more scattering can raise them.", "Branches are counted from the lowest at each wavevector.", "The phonons' mesh has 1,089 wavevectors, and a listed mode's share of the heat is that of all its equivalent wavevectors together. The modes nearest Γ also stand for the longer waves that the mesh misses, so their shares, and those of the lowest frequencies, depend on the mesh. The four-phonon rates are sampled at random, so the lifetime and share of a mode that is scattered mostly that way can be far off.", "Tunnelling between branches is in the conductivity, and is left out of the shares of the heat and of the medians.", "The grains' walls are taken to scatter every phonon. The values by axis within one grain have the bulk crystal's tunnelling.", "The heat capacity and the diffusivity too are the vibrations' alone.", "Wavevectors q are in the reciprocal axes of the conventional cell.", "The remaining notes are on the crystal's structure and ground state.", "In our tests on oxides of divalent Mn or Ni, the gap in r²SCAN with a U was mostly too narrow, by up to 1.8 eV.", "r²SCAN+U can choose the wrong magnetic order, or give one to a crystal that really has none."], "caution": "Some of these results are doubtful; see the notes after them.", "structure": {"cell": {"a": 4.891, "c": 16.289}, "sites": [["Ca", "3a", 0, 0, 0], ["Mn", "3b", 0, 0, 0.5], ["C", "6c", 0, 0, 0.2454], ["O", "18f", 0.0195, 0.2722, 0.2462]], "relaxed_in": "r²SCAN+U (U = 1.7 eV on Mn)", "starting_structure": "a calculated one from the Open Quantum Materials Database"}, "values": {"conductivity_W_per_m_K": 2.4, "conductivity_by_axis_W_per_m_K": {"a": 2.5, "b": 2.5, "c": 2.2}, "isotopically_pure_conductivity_W_per_m_K": 2.4, "conductivity_in_100_nm_grains_W_per_m_K": 2.2, "conductivity_by_axis_within_one_100_nm_grain_W_per_m_K": {"a": 2.3, "b": 2.3, "c": 1.9}, "frequency_below_which_heat_is_carried_in_100_nm_grains_cm-1": {"50%": 85, "90%": 233}, "percent_of_heat_by_the_lowest_three_branches_in_100_nm_grains": 68, "lattice_thermal_diffusivity_mm2_per_s": 0.79, "isochoric_heat_capacity_MJ_per_m3_K": 3.06, "heat_carriers": {"median_free_path_nm": 6.0, "median_speed_km_per_s": 3.3, "median_lifetime_ps": 1.6, "percent_of_heat_capacity_that_carries_half_the_heat": 1.0}, "frequency_below_which_heat_is_carried_cm-1": {"50%": 77, "90%": 219}, "percent_of_heat_by_frequency_cm-1": {"0 to 50": 24, "50 to 100": 40, "100 to 150": 14, "150 to 200": 9, "200 to 250": 6, "250 to 300": 2, "300 to 350": 2, "over 350": 3}, "percent_of_heat_by_branch": {"1": 22, "2": 27, "3": 24, "4": 3, "5": 3, "6": 2, "7 to 30": 19}, "modes_that_carry_the_most_heat": [{"branch": 3, "at": "q = (1/11, 0, 0)", "equivalent_wavevectors": 6, "frequency_cm-1": 54, "speed_km_per_s": 7.5, "lifetime_ps": 5.0, "percent_of_heat": 5.7}, {"branch": 2, "at": "q = (1/11, 0, 0)", "equivalent_wavevectors": 6, "frequency_cm-1": 30, "speed_km_per_s": 4.7, "lifetime_ps": 11, "percent_of_heat": 4.8}, {"branch": 3, "at": "q = (0, 0, 1/3)", "equivalent_wavevectors": 2, "frequency_cm-1": 39, "speed_km_per_s": 5.7, "lifetime_ps": 17, "percent_of_heat": 3.9}, {"branch": 3, "at": "q = (0, 1/11, 1/3)", "equivalent_wavevectors": 6, "frequency_cm-1": 61, "speed_km_per_s": 6.1, "lifetime_ps": 3.9, "percent_of_heat": 2.5}, {"branch": 2, "at": "q = (1/11, 0, 1/3)", "equivalent_wavevectors": 6, "frequency_cm-1": 31, "speed_km_per_s": 3.3, "lifetime_ps": 13, "percent_of_heat": 2.5}, {"branch": 1, "at": "q = (1/11, 0, 0)", "equivalent_wavevectors": 6, "frequency_cm-1": 23, "speed_km_per_s": 3.7, "lifetime_ps": 7.8, "percent_of_heat": 2.2}, {"branch": 1, "at": "q = (0, 1/11, 1/3)", "equivalent_wavevectors": 6, "frequency_cm-1": 34, "speed_km_per_s": 3.8, "lifetime_ps": 7.9, "percent_of_heat": 2.0}, {"branch": 3, "at": "q = (1/11, 0, 1/3)", "equivalent_wavevectors": 6, "frequency_cm-1": 71, "speed_km_per_s": 6.9, "lifetime_ps": 2.1, "percent_of_heat": 1.7}], "heat_capacity_weighted_anharmonic_linewidth_percent_of_frequency": 5.7, "that_linewidth_without_four_phonon_scattering_percent": 3.0, "cubic_forces_at_classical_thermal_displacements_percent_of_harmonic": 18, "four_phonon_percent_of_heat_carrying_phonons_scattering": 30, "tunnelling_percent_of_conductivity": 26}, "ground_state": {"method": "r²SCAN+U", "program": "dft", "energy_above_hull_meV_per_atom": 0, "magnetic_order": "antiferromagnetic"}, "notes_on_the_results": {"notes": ["The forces are those of the antiferromagnetic state that was calculated, at 0 K. Its spins then have less symmetry than the crystal, so the fit averages the force constants over their domains, and misses the harmonic forces by 0.6%. Heat that the spins carry is left out, and so is their scattering of phonons. That scattering would lower the lattice's part, above all where the spins are disordered. In our test at 300 K, MnF₂, MnO and MnTe, and NiO and Fe₂O₃ with a U, came out at 0.7 to 1.4 times their measured conductivities, but Cr₂O₃ at 3.4 times.", "The conductivity would be 59% higher without four-phonon scattering, and unchanged in the relaxation-time approximation.", "Our own correction for the longest sound waves, which phono3py's mesh samples poorly, gives 9% of the conductivity.", "Tunnelling isn't calculated again for the mean values without four-phonon scattering, with one isotope of each element and in grains, but is held at 0.64 W/(m K).", "By the fitted force constants, the lowest optical mode at Γ is 123 cm⁻¹, with 72% of its kinetic energy on O, 13% on Mn and 12% on Ca; and the lowest mode of the waves that double the cell, at q = (0, 1/2, 1), is 65 cm⁻¹, moving the atoms mostly perpendicular to c, with 37% of its kinetic energy on O, 31% on Mn and 28% on Ca.", "At 600 K its phonons are strongly damped. Heat then also shifts their frequencies, which is left out, and can change the value by a third or more.", "A separate calculation of its harmonic spectrum, by frozen waves, found no imaginary mode at its own wavevectors."]}, "run_times": {"this_property": ["Drawing of randomly displaced supercells: 2 s on 4 vCPUs (AMD EPYC).", "r²SCAN+U single point, 74 runs (spin-polarised): from 11 s (60 atoms, 4 k-points) to 43 s (100 atoms, 2×2×2 k-mesh) on 16 vCPUs (AMD EPYC), summing to 27 min.", "PBEsol+U single point (20 atoms, 40 k-points, spin-polarised): 12 s on 4 vCPUs (AMD EPYC).", "PBEsol+U single point (20 atoms, 168 k-points, spin-polarised): 11 s on 16 vCPUs (AMD EPYC).", "PBEsol+U relaxation (20 atoms, 40 k-points, spin-polarised, 5 steps): 11 s on 16 vCPUs (AMD EPYC).", "PBEsol+U single point with band energies, 2 runs (20 atoms, 168 k-points, spin-polarised): 13 s (bands at 52 k-points) and 29 s (bands at 187 k-points) on 16 vCPUs (AMD EPYC).", "PBEsol+U DFPT permittivity and Born charges with their ground state (20 atoms, 40 k-points, spin-polarised): 67 s on 16 vCPUs (AMD EPYC).", "phono3py and FourPhonon, phonon Boltzmann transport with three-phonon scattering and randomly sampled four-phonon processes, after a fit of force constants to given forces (10 atoms, 1,089 three-phonon q-points): 3.4 min on 16 vCPUs (AMD EPYC).", "Together these used 8.8 vCPU-hours."]}}